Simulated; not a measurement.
{"formula": "Fe4Co5", "space_group": "I4/mmm", "property": "optical response and colour of a metal", "method": {"name": "r²SCAN", "program": "dft", "known_error": "In our tests on 21 metals, its reflectance near 633 nm missed the measured one by 4 percentage points in the median, but by 19 to 28 in copper, TiN and AuAl₂, and in an earlier test by 38 in VN."}, "notes": ["The spectrum is that of independent particles, without local fields or spin–orbit coupling. The free electrons' damping isn't calculated, but taken as 0.1 eV. The transitions between bands are smeared by 0.1 eV, and their lifetimes, which would smooth peaks and dips, are left out.", "A reflectance is a flat surface's at normal incidence, and the colour is that of its mirror reflection in daylight. They and ε are means over polarisations. The film is free-standing and has that mean ε, and the sunlight is AM1.5G. The sphere is far smaller than the wavelength, and a value for a range is a mean over photon energy. The dip is the lowest clear local minimum from 390 to 750 nm, and its place is only rough.", "These are the figures of the magnetic order that is given, and can change much with that order. The plasma energy and colour can be far off if the moments are false.", "The lowest plasmon is taken as the first energy at which ε₁ rises through zero with an ε₂ under 2, or under 5 if that zero is sharp. The strongest peak of energy loss can lie far higher. Over 8 eV ε₁ often grazes zero, so the plasmon can be many eV wide, and another zero could have counted. Its energy hasn't been tested against measurement.", "The remaining notes are on the crystal's structure and ground state.", "r²SCAN puts the magnetic metals Cr, Fe and Co too low in energy beside many of their compounds, so one that has been made can seem unstable, most of all where that element is among its competing phases.", "r²SCAN can give a metal moments that are too large, or that the real one lacks, and can choose the wrong order."], "values": {"unscreened_plasma_energy_of_free_electrons_eV": 6.95, "least_unscreened_plasma_energy_over_polarisations_eV": 6.86, "polarisation_of_plasmon_and_onset": "none, as they are those of the mean ε", "lowest_plasmon_eV": 8.79, "interband_onset_eV": null, "reflectance_percent": {"450 nm": 49, "550 nm": 49, "633 nm": 54, "650 nm": 55}, "permittivity_at_633_nm": {"ε1": -2.7, "ε2": 16}, "dip_in_reflectance": {"wavelength_nm": 520, "reflectance_percent": 48}, "interband_ε2": {"0.5 eV": 33, "0.75 eV": 21, "1 eV": 17, "1.25 eV": 14, "1.5 eV": 15, "2 eV": 15, "3 eV": 18, "5 eV": 5.0}, "plasmonic_quality_−ε1/ε2_at_633_nm": 0.17, "colour_CIELAB": {"L*": 76, "a*": 3, "b*": 1, "C*": 3}, "sunlight_absorbed_by_an_opaque_piece_percent": 35, "daylight_through_a_10_nm_film_percent": 28, "width_of_hyperbolic_range_eV": 0.0, "absorption_of_a_small_sphere_in_water_um2_per_um3": {"400 to 700 nm": 15, "700 to 1350 nm": 6.0}, "mean_interband_ε2_from_800_to_2500_nm": 18}, "structure": {"cell": {"a": 8.501, "c": 2.83}, "sites": [["Fe", "8h", 0.335, 0.335, 0], ["Co", "2a", 0, 0, 0], ["Co", "8i", 0.3333, 0, 0]], "relaxed_in": "r²SCAN", "starting_structure": "a calculated one from the Alexandria database"}, "ground_state": {"method": "r²SCAN", "program": "dft", "energy_above_hull_meV_per_atom": 51, "magnetic_order": "ferromagnetic"}, "notes_on_the_results": {"notes": ["The DFT code found the electrons' ground state again for the spectrum, with its own PAW datasets, at the structure that an earlier build had relaxed. The spectrum's ε₁ includes, at each photon energy, the part from the empty bands above those that are summed, and from the atoms' cores where their datasets allow that.", "The free electrons' plasma energy is 6.95 eV (6.9 across c and 7.1 along c). The mean ε₁ first rises through zero at 2.28 eV, but with an ε₂ of 15 that is too damped to count as a plasmon. The lowest zero that is sharp, or has little loss, is the plasmon at 8.79 eV. By axis, the lowest plasmons are: none under 8 eV (a zero at 2.27 eV is too damped) across c and 6.96 eV (a zero at 2.29 eV is too damped) along c.", "Up to 8 eV, the mean ε₂ of the transitions between bands has local peaks of 20 at 3.4 eV and 7.1 at 7.4 eV. It is already over 1 at 0.3 eV, the lowest energy that is looked at, so no onset is given. A clear window, in which it stays under 1 just above the plasmon, is looked for only where the plasmon lies under 5 eV.", "The absorption of a small sphere of it in water has no strong, clear peak between 0.5 and 5 eV, but rises to 98 μm² per μm³ by 5 eV. The sphere's plasmon needs ε₁ near −3.5 and a small ε₂.", "From 6.87 eV to 6.96 eV, ε₁ is negative for one polarisation and positive for another, and that is the widest of several such stretches. But to count as hyperbolic it has to be larger in size than ε₂ in both, and no such range is 0.05 eV wide. Within that stretch it comes nearest at 6.91 eV, where ε is 0.18 + 2.8i across c and −0.21 + 2.9i along c."]}, "run_times": {"this_property": ["r²SCAN single point with independent-particle optics (9 atoms, 768 k-points, 79 empty bands, k·p interpolation between 384 of the k-points, spin-polarised): 84 s on 16 vCPUs (Intel Xeon)."]}}